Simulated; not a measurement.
{"formula": "RbScHBP2O9", "space_group": "P-1", "property": "dielectric response", "method": {"name": "r²SCAN perturbation theory, at 0 K", "program": "dft", "known_error": "In our tests against measurements, in r²SCAN, electronic permittivities under 5, in transition metals' compounds, were typically 10% off (4 crystals), and static ones under 20 were 4% off (85, mostly measured at room temperature), but no tested crystal was molecular or hydrogen-bonded."}, "notes": ["Harmonic stretches of bonds to H lie several per cent above the real ones.", "Any group that turns in the real crystal, and would add to the static permittivity, is held here in one orientation.", "The indices and the reflectance, at normal incidence, hold well below the gap and above the vibrations, and the polarisability is by Clausius and Mossotti's relation. A single permittivity is a mean over directions, and the single index and the reflectance follow from the mean electronic permittivity. The principal indices are listed lowest first, and the birefringence is their spread.", "Tensors have x along a and y in the plane of a and b, and a Born tensor is that of the atom at its site's listed position, with a row for each direction of the field. An element's sites are numbered in the structure's order.", "The listed frequencies are harmonic, at Γ and transverse, with each degenerate set given once. Stability away from Γ wasn't calculated.", "The remaining notes are on the crystal's structure and ground state.", "The gap in r²SCAN is typically 20 to 30% too narrow, by our tests."], "values": {"static_permittivity": 6.65, "electronic_permittivity": 2.66, "ionic_permittivity": 4.0, "refractive_index": 1.63, "principal_refractive_indices": [1.612, 1.635, 1.642], "birefringence": 0.03, "reflectance_below_the_gap": 0.057, "electronic_polarisability_Å3_per_formula_unit": 15.8, "static_permittivity_tensor": [[6.61, 0.11, 0.07], [0.11, 6.97, -0.26], [0.07, -0.26, 6.38]], "electronic_permittivity_tensor": [[2.69, -0.02, 0], [-0.02, 2.63, -0.04], [0, -0.04, 2.65]], "born_charges_e": [{"site": "Rb", "mean": 1.26, "tensor": [[1.29, 0.01, 0.01], [0, 1.26, 0.14], [0.01, 0.11, 1.23]]}, {"site": "Sc", "mean": 3.92, "tensor": [[4.46, -0.13, -0.05], [0.18, 3.59, -0.37], [0.14, -0.45, 3.71]]}, {"site": "H", "mean": 0.49, "tensor": [[0.39, 0.01, 0.06], [0, 0.48, 0.11], [0, 0.17, 0.59]]}, {"site": "B", "mean": 2.68, "tensor": [[2.06, -0.23, -0.02], [0.12, 2.99, -0.1], [-0.02, 0.28, 2.99]]}, {"site": "P1", "mean": 3.76, "tensor": [[3.8, 0.37, 0.45], [-0.19, 3.7, 0.17], [-0.24, -0.32, 3.78]]}, {"site": "P2", "mean": 3.71, "tensor": [[3.85, 0.02, -0.47], [-0.24, 3.78, -0.6], [-0.07, -0.2, 3.5]]}, {"site": "O1", "mean": -1.85, "tensor": [[-2.43, 0.84, -0.22], [0.79, -1.8, -0.09], [-0.23, 0.03, -1.33]]}, {"site": "O2", "mean": -1.85, "tensor": [[-2.56, -0.82, 0.53], [-0.75, -1.66, 0.33], [0.54, 0.31, -1.32]]}, {"site": "O3", "mean": -1.42, "tensor": [[-1.2, 0.26, -0.46], [0.3, -1.1, 0.3], [-0.47, 0.12, -1.95]]}, {"site": "O4", "mean": -1.89, "tensor": [[-1.28, -0.09, -0.11], [-0.05, -1.44, 0.56], [0, 0.7, -2.95]]}, {"site": "O5", "mean": -1.79, "tensor": [[-1.15, -0.04, 0.25], [-0.09, -2.84, 0.72], [0.27, 0.55, -1.39]]}, {"site": "O6", "mean": -1.64, "tensor": [[-1.35, 0.32, 0.56], [0.28, -1.32, -0.43], [0.57, -0.65, -2.24]]}, {"site": "O7", "mean": -1.83, "tensor": [[-2.42, -1.06, -0.05], [-0.99, -1.95, -0.03], [0.04, 0.07, -1.11]]}, {"site": "O8", "mean": -1.78, "tensor": [[-1.21, 0.01, -0.08], [0.07, -1.99, -0.94], [0.02, -0.94, -2.14]]}, {"site": "O9", "mean": -1.78, "tensor": [[-2.26, 0.52, -0.41], [0.56, -1.72, 0.22], [-0.55, 0.22, -1.38]]}], "infrared_active_frequencies_cm-1": [85, 93, 113, 128, 160, 169, 192, 205, 229, 248, 282, 291, 312, 316, 327, 341, 381, 397, 413, 439, 478, 508, 530, 543, 561, 590, 619, 628, 702, 841, 883, 970, 973, 1027, 1042, 1067, 1078, 1108, 1144, 1175, 1245, 3706], "permittivity_that_each_adds": [0.43, 0.19, 0.18, 0.01, 0.02, 0.01, 0.04, 0.04, 0.06, 0.02, 0.4, 0.09, 0.17, 0.48, 0.25, 0.19, 0.03, 0.01, 0.09, 0.08, 0.07, 0.06, 0.11, 0.0, 0.04, 0.07, 0.02, 0.0, 0.01, 0.06, 0.03, 0.16, 0.12, 0.13, 0.05, 0.07, 0.08, 0.03, 0.01, 0.01, 0.03, 0.0], "other_optical_frequencies_cm-1": [62, 75, 94, 95, 110, 120, 142, 153, 169, 178, 202, 219, 240, 266, 289, 291, 323, 344, 353, 359, 412, 423, 443, 479, 512, 518, 547, 561, 605, 610, 636, 679, 867, 911, 955, 998, 1012, 1027, 1053, 1076, 1105, 1111, 1164, 1232, 3709], "highest_polar_longitudinal_frequency_cm-1": 3712}, "structure": {"cell": {"a": 5.34, "b": 8.437, "c": 8.39, "alpha": 87.62, "beta": 80.13, "gamma": 86.71}, "sites": [["Rb", "2i", 0.2231, 0.324, 0.1215], ["Sc", "2i", 0.2178, 0.8072, 0.2005], ["H", "2i", 0.0928, 0.8713, 0.5213], ["B", "2i", 0.3862, 0.7248, 0.5633], ["P", "2i", 0.2883, 0.9403, 0.8049], ["P", "2i", 0.3103, 0.4187, 0.6969], ["O", "2i", 0.042, 0.9987, 0.7445], ["O", "2i", 0.0664, 0.3556, 0.7912], ["O", "2i", 0.2151, 0.799, 0.4589], ["O", "2i", 0.2241, 0.8289, 0.954], ["O", "2i", 0.2486, 0.5982, 0.6649], ["O", "2i", 0.3777, 0.338, 0.531], ["O", "2i", 0.4488, 0.0733, 0.8381], ["O", "2i", 0.458, 0.8415, 0.6686], ["O", "2i", 0.468, 0.6029, 0.2101]], "relaxed_in": "r²SCAN", "starting_structure": "a measured one from the Crystallography Open Database"}, "ground_state": {"method": "r²SCAN", "program": "dft", "energy_above_hull_meV_per_atom": 0, "magnetic_order": "none"}, "notes_on_the_results": {"notes": ["Of the 4.00 that the ions add to the mean permittivity, 0.48 comes from the vibration at 316 cm⁻¹ (kinetic energy 54% O and 36% Sc), 0.43 from that at 85 cm⁻¹ (72% Rb and 19% O) and 0.40 from that at 282 cm⁻¹ (52% Sc and 39% O). The polar vibrations' mean frequency, weighted by what each adds and taken over inverse squares, is 181 cm⁻¹.", "The lowest optical vibration's kinetic energy is 49% Rb and 31% O, and the highest one's 94% H.", "The structure's symmetry forbids piezoelectricity."]}, "run_times": {"this_property": ["r²SCAN DFPT Γ-point phonons, permittivity and Born charges with their ground state (30 atoms, 32 k-points, further k-points of its own for the field's response): 66 s on 16 vCPUs (AMD EPYC)."]}}